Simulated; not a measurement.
{"formula": "Ba2Mn(AsO4)2", "space_group": "P2_1/c", "property": "electric field gradients and quadrupole couplings", "method": {"name": "r²SCAN+U (U = 1.7 eV on Mn)", "program": "dft", "known_error": "In our tests on 74 crystals, none a known magnet or with a U, 83 quadrupole couplings lay typically 10% from the measured ones, but small ones can be far off, and in four salts with nearly degenerate d orbitals Fe's Mössbauer splittings were mostly 1.6 to 3 times too large."}, "notes": ["The gradients are for atoms at rest. Vzz is the tensor's principal value of largest size. A coupling is the size of eQVzz/h, for the isotope's tabulated quadrupole moment Q (Stone, IAEA, INDC(NDS)-0833, 2021). A site's number counts its element's sites in the structure's order.", "The gradients are those of the magnetic state, whose order, uneven filling of the orbitals or slight distortion can give a site a gradient or an asymmetry that the structure's symmetry forbids. Where it makes a site's atoms differ, the largest is given. An NQR line leaves out the hyperfine field of that order, which would split it.", "The remaining notes are on the crystal's structure and ground state.", "In our tests on oxides of divalent Mn or Ni, the gap in r²SCAN with a U was mostly too narrow, by up to 1.8 eV.", "r²SCAN+U can choose the wrong magnetic order, or give one to a crystal that really has none."], "values": {"sites": {"Ba1": {"Vzz_1e21_V_per_m2": 5.73, "asymmetry": 0.58, "isotope": "137Ba", "quadrupole_coupling_size_MHz": 32.7, "highest_NQR_line_MHz": 17.2}, "Ba2": {"Vzz_1e21_V_per_m2": 11.9, "asymmetry": 0.56, "isotope": "137Ba", "quadrupole_coupling_size_MHz": 68.1, "highest_NQR_line_MHz": 35.8}, "Mn": {"Vzz_1e21_V_per_m2": 3.26, "asymmetry": 0.6, "isotope": "55Mn", "quadrupole_coupling_size_MHz": 26.0, "highest_NQR_line_MHz": 7.36}, "As1": {"Vzz_1e21_V_per_m2": -2.84, "asymmetry": 0.68, "Vzz_axis": "at 14° to its shortest bond (to O)", "isotope": "75As", "quadrupole_coupling_size_MHz": 21.3, "highest_NQR_line_MHz": 11.5}, "As2": {"Vzz_1e21_V_per_m2": 2.0, "asymmetry": 0.63, "Vzz_axis": "at 82° to its shortest bond (to O)", "isotope": "75As", "quadrupole_coupling_size_MHz": 15.0, "highest_NQR_line_MHz": 8.01}, "O1": {"Vzz_1e21_V_per_m2": 11.1, "asymmetry": 0.27, "isotope": "17O", "quadrupole_coupling_size_MHz": 6.86, "highest_NQR_line_MHz": 2.03}, "O2": {"Vzz_1e21_V_per_m2": 13.0, "asymmetry": 0.27, "isotope": "17O", "quadrupole_coupling_size_MHz": 8.07, "highest_NQR_line_MHz": 2.39}, "O3": {"Vzz_1e21_V_per_m2": 12.2, "asymmetry": 0.12, "isotope": "17O", "quadrupole_coupling_size_MHz": 7.54, "highest_NQR_line_MHz": 2.25}, "O4": {"Vzz_1e21_V_per_m2": 11.6, "asymmetry": 0.16, "isotope": "17O", "quadrupole_coupling_size_MHz": 7.15, "highest_NQR_line_MHz": 2.14}, "O5": {"Vzz_1e21_V_per_m2": 12.5, "asymmetry": 0.04, "isotope": "17O", "quadrupole_coupling_size_MHz": 7.75, "highest_NQR_line_MHz": 2.33}, "O6": {"Vzz_1e21_V_per_m2": 12.5, "asymmetry": 0.24, "isotope": "17O", "quadrupole_coupling_size_MHz": 7.76, "highest_NQR_line_MHz": 2.3}, "O7": {"Vzz_1e21_V_per_m2": 12.2, "asymmetry": 0.17, "isotope": "17O", "quadrupole_coupling_size_MHz": 7.55, "highest_NQR_line_MHz": 2.25}, "O8": {"Vzz_1e21_V_per_m2": 11.2, "asymmetry": 0.17, "isotope": "17O", "quadrupole_coupling_size_MHz": 6.93, "highest_NQR_line_MHz": 2.07}}}, "structure": {"cell": {"a": 5.5, "b": 9.219, "c": 17.485, "beta": 107.91}, "sites": [["Ba", "4e", 0.0285, 0.1637, 0.2683], ["Ba", "4e", 0.1886, 0.6983, 0.9796], ["Mn", "4e", 0.4085, 0.0173, 0.1379], ["As", "4e", 0.1793, 0.0925, 0.9237], ["As", "4e", 0.4214, 0.1045, 0.6626], ["O", "4e", 0.1207, 0.6463, 0.6296], ["O", "4e", 0.2093, 0.103, 0.0217], ["O", "4e", 0.2446, 0.0346, 0.5736], ["O", "4e", 0.2357, 0.5731, 0.3898], ["O", "4e", 0.265, 0.6079, 0.8317], ["O", "4e", 0.3059, 0.2278, 0.1719], ["O", "4e", 0.3793, 0.0037, 0.7387], ["O", "4e", 0.3903, 0.2025, 0.8992]], "relaxed_in": "r²SCAN+U (U = 1.7 eV on Mn)", "starting_structure": "a calculated one from the Materials Project"}, "ground_state": {"method": "r²SCAN+U", "program": "dft", "energy_above_hull_meV_per_atom": 5, "magnetic_order": "antiferromagnetic"}, "notes_on_the_results": {"notes": ["By Löwdin's projections, As1's p orbital along the axis of Vzz holds 0.68 electrons, and the two across it 0.69 each on average; As2's p orbital along the axis of Vzz holds 0.68 electrons, and the two across it 0.68 each on average. These counts move charge from anions to cations, so they compare only between sites with like neighbours, and to about 0.03 electron. In our tests an imbalance of under 0.2 electron followed the gradient poorly."]}, "run_times": {"this_property": ["r²SCAN+U single point with electric field gradients (104 atoms, 24 k-points, spin-polarised): 15 min on 16 vCPUs (AMD EPYC).", "r²SCAN+U single point (104 atoms, 24 k-points, spin-polarised): 6.9 min on 32 vCPUs (AMD EPYC).", "Together these used 7.8 vCPU-hours."]}}